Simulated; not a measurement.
{"formula": "Co5B2P", "space_group": "I4/mcm", "property": "vacancy", "of": {"defect": "Co vacancy", "site": ["Co", "4c", 0, 0, 0], "charge": 0}, "method": {"name": "r²SCAN supercell, relaxed in a fixed cell", "program": "dft", "known_error": "In 25 pure metals the vacancy's energy was 0.3 eV from the measured one on average and up to 1.1 eV off; no alloy or metallic compound was checked, and of magnetic compounds only two oxides, whose O vacancies were 0.3 and 0.9 eV too high."}, "notes": ["It is in a ferromagnetic supercell of 80 atoms that repeats every 9.9 Å.", "An element's sites are numbered in the order in which the structure lists them.", "The remaining notes are on the crystal's structure and ground state.", "r²SCAN puts the magnetic metals Cr, Fe and Co too low in energy beside many of their compounds, so one that has been made can seem unstable, most of all where that element is among its competing phases.", "r²SCAN can give a metal moments that are too large, or that the real one lacks, and can choose the wrong order."], "caution": "Some of these results are doubtful; see the notes after them.", "structure": {"cell": {"a": 5.439, "c": 9.88}, "sites": [["Co", "4c", 0, 0, 0], ["Co", "16l", 0.1649, 0.6649, 0.1396], ["B", "8h", 0.3776, 0.8776, 0], ["P", "4a", 0, 0, 0.25]], "relaxed_in": "r²SCAN", "starting_structure": "a calculated one from the Materials Project"}, "values": {"formation_energy_with_its_atom_put_in_its_element_eV": 0.22, "the_same_with_no_atom_moved_eV": 0.64, "element_as": "ferromagnetic fcc Co (space group Fm-3m, lower in r²SCAN than its usual form)", "change_of_net_moment_muB": -2.8}, "ground_state": {"method": "r²SCAN", "program": "dft", "energy_above_hull_meV_per_atom": 62, "magnetic_order": "ferromagnetic"}, "notes_on_the_results": {"notes": ["Of the sites that DFT relaxed, the cheapest is Co1.", "Relaxing moves the nearest atoms: 4 B by 0.02 Å inwards; 8 Co by 0.11 Å inwards; 2 P by 0.01 Å outwards.", "A learned potential (PET-OMat) gave DFT its first guesses. It finds the crystal itself ready to distort, which may be its own error, so it didn't look for other minima, and one may be lower. Also relaxed: Co2, 0.60 eV higher (its largest move is Co's 0.15 Å). That comparison is only on the relaxation's coarser k-points.", "The crystal lies above a mixture that has elemental Co, so Co's chemical potential in it may be above the element's, which would raise the energy by as much."]}, "run_times": {"this_property": ["The learned potential PET-OMat, relaxations of a supercell with a vacancy (79 atoms, 2 defect positions): 32 s on 16 vCPUs (Intel Xeon).", "r²SCAN relaxation in a fixed cell, 3 runs (3×3×3 k-mesh, spin-polarised): from 53 s (80 atoms, 4 steps) to 6.4 min (79 atoms, 6 steps) on 16 vCPUs (Intel Xeon), summing to 8.4 min.", "r²SCAN single point, 4 runs (spin-polarised): from 45 s to 3.6 min (both of those: 79 atoms, 3×3×3 k-mesh) on 16 vCPUs (Intel Xeon), summing to 9.7 min.", "r²SCAN single point (16 atoms, 135 k-points, spin-polarised): 28 s on 4 vCPUs (Intel Xeon).", "Together these used 5.0 vCPU-hours.", "Its runs, timed or not, include those on the perfect crystal, but not any shared ones behind its element's energy."]}}